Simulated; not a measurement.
{"formula": "Fe5Si3", "space_group": "P6_3/mcm", "property": "dilute substitutional solute", "of": {"solute": "Sb"}, "method": {"name": "r²SCAN supercell, relaxed in a fixed cell and corrected for its strain", "program": "dft", "known_error": "In pure non-magnetic metals, plain r²SCAN missed 22 measured heats of solution by 0.13 eV on average and up to 0.5, 32 changes of volume by 0.6 Å³ and up to 3.8, with transition metals' the worst, and 18 bindings with a vacancy by 0.07 eV and up to 0.2, and all three heats at saturation were 0.3 to 0.7 eV too high; no compound was checked; no magnet was checked in this functional."}, "notes": ["One atom of Sb took the place of one of Si or Fe in an antiferromagnetic supercell of 64 atoms that repeats every 8.2 Å, and the atoms were relaxed in the fixed cell. Each of five unlike sites was calculated.", "An element's sites are numbered in the order in which the structure lists them.", "The remaining notes are on the crystal's structure and ground state.", "r²SCAN puts the magnetic metals Cr, Fe and Co too low in energy beside many of their compounds, so one that has been made can seem unstable, most of all where that element is among its competing phases.", "r²SCAN can give a metal moments that are too large, or that the real one lacks, and can choose the wrong order."], "caution": "The crystal's structure or ground state is in some doubt; see the notes after the results.", "values": {"heat_of_solution_from_its_element_eV": null, "heat_of_solution_at_saturation_eV": null, "change_of_volume_Å3_per_solute_atom": null}, "structure": {"cell": {"a": 6.72, "c": 4.671}, "sites": [["Fe", "4d", "1/3", "2/3", 0], ["Fe", "6g", 0.2343, 0, 0.25], ["Si", "6g", 0.6011, 0, 0.25]], "relaxed_in": "r²SCAN", "starting_structure": "a measured one from the Crystallography Open Database"}, "ground_state": {"method": "r²SCAN", "program": "dft", "energy_above_hull_meV_per_atom": 6, "magnetic_order": "antiferromagnetic"}, "notes_on_the_results": {"notes": ["With the Sb on Si, a check fails. The crystal itself has a lower form, into which the defect lets it relax. With the atom put back, the supercell of 64 atoms relaxes to 3 meV per atom under the crystal, or 0.22 eV in all. There Fe has moved furthest, by 0.19 Å, and to within 0.1 Å the space group is Pmn2_1. In a metal, so small a gain may come from the sampling of k-points. So the numbers below are only as calculated, and none counts as a value.", "Its heat of solution on Si is 2.09 eV, counted from rhombohedral Sb (space group R-3m). That is for the growth of the host that favours the solute most, with a chemical potential, counted from the element at 0 K, of −0.39 eV for Si, in equilibrium with solid Fe₃Si from our own calculations and solid FeSi from the Materials Project. The heat would be 2.17 eV on Si, 2.76 eV on Fe2, 3.13 eV on Fe2 and 5.17 eV on Fe1, in the growth that favours each. None of the compounds of Sb that were calculated would form first in that growth, so the heat at saturation is the same. The higher the heat at saturation, the less dissolves.", "With the Sb on Si, relaxing moves the nearest atoms: 9 Fe by 0.06 to 0.29 Å outwards; 2 Si by 0.07 Å outwards. The Sb ends 0.07 Å off the site, and as nearest neighbours has 9 Fe at 2.42 to 2.87 Å and 2 Si at 2.82 Å. By the cell's stress and the host's bulk modulus, each atom of Sb would swell the crystal by 11.0 Å³, or 96% of a mean atom's volume. For the fixed cell's strain, 0.06 eV has been taken off its energy there. For a large misfit, larger cells changed the heats by up to 0.2 eV in our three tests, and may change them by more. The solute is set against the supercell relaxed without it, which lies 0.22 eV under the undistorted crystal. The Sb itself has next to no moment. The cell has a net moment of 0.83 μB.", "On Si the Sb would change the volume by +10.8 Å³, and has 9 Fe at 2.46 to 2.69 Å and 2 Si at 2.84 Å. On Fe2 it would change the volume by +7.6 Å³, ends 0.63 Å off the site, and has 6 Fe at 2.42 to 2.76 Å and 2 Si at 2.59 Å. On Fe2 it would change the volume by +9.8 Å³, ends 0.77 Å off the site, and has 6 Fe at 2.43 to 2.73 Å and 2 Si at 2.53 Å. On Fe1 it would change the volume by +11.8 Å³, and has 4 Fe at 2.33 to 2.76 Å and 6 Si at 2.58 to 2.61 Å.", "No site between the atoms was calculated. Each cell was relaxed again after the Sb had been pushed 0.3 Å off its place, so that no symmetry could hold it. That gained no more than 0.02 eV. A lower form may still have been missed. Zero-point motion and the entropy of vibrations are left out.", "The remaining notes are on the crystal's structure and ground state.", "In its magnetic order, a distortion strains the crystal by up to 1.2% and shifts atoms by up to 0.09 Å, which is averaged out in the structure that is given."]}, "run_times": {"this_property": ["Choice of a supercell: 1 s on 16 vCPUs (AMD EPYC).", "r²SCAN single point, 12 runs (spin-polarised): from 49 s (32 atoms, 490 k-points) to 10 min (64 atoms, 245 k-points) on 16 vCPUs (AMD EPYC), summing to 61 min.", "r²SCAN relaxation in a fixed cell, 15 runs (64 atoms, 24 k-points, spin-polarised): from 2.2 min (6 steps) to 5.1 min (12 steps) on 16 vCPUs (AMD EPYC), summing to 46 min.", "Together these used 29 vCPU-hours.", "Its runs, timed or not, include those on the perfect crystal, but not any shared ones behind its elements' energies and its competing phases."]}}